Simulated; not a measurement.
{"formula": "LuAu2", "space_group": "I4/mmm", "property": "relaxed structure and ground state", "method": {"name": "OFR2", "program": "VASP 6.6.1", "in_general": "The crystal is relaxed with density functional theory in VASP, a plane-wave PAW code, using OFR2, a meta-GGA functional that takes the density's Laplacian in place of the orbitals' kinetic energy, with spin. DFT starts from a learned potential's guess (PET-MAD or PET-OMat) where that lies near the starting structure, and from the starting structure too where the guess goes far. A few collinear magnetic orders are tried wherever a moment survives, and the relaxation keeps the starting symmetry unless such an order lowers it. All this is at 0 K, for perfectly ordered crystals, without zero-point energy, spin–orbit coupling, a Hubbard U or long-range dispersion forces. VASP gives the energies, forces and stresses, and our own optimiser moves the atoms and the cell, with the stress corrected for the finite cutoff. In our tests 14 of 17 magnets with up to four atoms gave a result, for 4 to 38 core-hours each, and most larger ones hadn't after three hours on 16 CPUs. Its stress missed its energy's slope by enough to move the volumes of elemental H, Mn and Fe by 4 to 5%, and its forces on Zr were noisy by up to 0.08 eV/Å. Two elements that it doesn't take here converged in it to energies that seem too low by over 0.1 eV per atom, and a compound could do the same.", "caveats": ["In our tests this functional took one or more elements, which it isn't run on, to energies that seem too low by over 0.1 eV per atom. A compound could do the same."]}, "structure": {"cell": {"a": 3.625, "c": 8.85}, "sites": [["Lu", "2a", 0, 0, 0], ["Au", "4e", 0, 0, 0.3352]], "relaxed_in": "OFR2", "starting_structure": "a calculated one from the Materials Project", "before_relaxation": {"space_group": "I4/mmm", "cell": {"a": 3.645, "c": 8.897}, "sites": [["Lu", "2a", 0, 0, 0], ["Au", "4e", 0, 0, 0.3361]]}}, "values": {"volume_Å3_per_atom": 19.38, "density_g_per_cm3": 16.24, "formation_energy_eV_per_atom": -0.885, "band_gap_eV": 0.0, "magnetic_order": "none"}, "notes_on_the_results": {"notes": ["Relaxed LuAu₂: space group I4/mmm, 3 atoms in the primitive cell, 19.38 Å³ per atom, 16.24 g/cm³", "Neighbours: Lu has 10 Au (8 at 2.95 and 2 at 2.97 Å) and 4 Lu at 3.63 Å. Au has 5 Au (1 at 2.92 and 4 at 2.97 Å) and 5 Lu (4 at 2.95 and 1 at 2.97 Å).", "Formation energy: −0.885 eV per atom, from hcp Lu (space group P6_3/mmc) and fcc Au (space group Fm-3m).", "Magnetism: no moments. No lower state came from starting with parallel spins.", "Band gap (OFR2): none, so it is a metal. The density of states at the Fermi level, averaged over about 0.1 eV, is 0.32 per eV per atom."]}, "run_times": {"this_calculation": ["VASP, OFR2 single point, 3 runs (3 atoms, light settings): from 70 s (75 k-points, spin-polarised) to 1.7 min (400 k-points, spin-polarised) on 4 vCPUs (AMD EPYC), summing to 4.2 min.", "The learned potential PET-OMat, finite-difference Hessian to precondition DFT's relaxation, 2 runs (3 atoms): 10 s each on 4 vCPUs.", "VASP, OFR2 relaxation, 2 runs (3 atoms, 3 steps): 2.9 min (400 k-points) and 5.3 min (1,944 k-points) on 16 vCPUs.", "VASP, OFR2 single point with band energies (3 atoms, 864 k-points, bands at 184 k-points): 2.9 min on 16 vCPUs (Intel Xeon).", "Together these used 3.3 vCPU-hours."]}}